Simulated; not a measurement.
{"formula": "CsPu2Cl11", "space_group": "Ibam", "property": "relaxed structure and formation energy", "method": {"name": "r²SCAN+U (U = 1 eV on Pu)", "program": "dft", "known_error": "On 18 oxides and halides of Np and Pu in our tests, each left out of the fit of its elements' energies, it missed measured formation enthalpies by 0.04 eV per atom on average, but, partly against estimated enthalpies, it put some halides 0.05 to 0.27 too low."}, "notes": ["A learned potential took the relaxation's first steps, and DFT finished it. No distortion of lower symmetry was looked for, except any that an order of spins or orbitals brings, so the crystal may be unstable against one.", "The values with spin–orbit coupling rest on a further run, with no atom moved and the spins started along c. All the others leave it out.", "The hull is built from a list of measured and predicted phases of these elements, in the same method. Most of those were relaxed by a learned potential and then loosely by DFT, which in a few left the potential's cell as it was.", "The energies of the metals with a U, and of O₂, F₂ and Cl₂, each have a shift that is fitted to measured formation enthalpies.", "The density takes Pu's mass number as 244.", "A label such as Cl1 counts that element's sites, in the structure's order.", "The formation energy is relative to bcc Cs, Pu's fitted energy and Cl₂'s fitted energy.", "Our list of phases has no other structure of this formula, so none was compared.", "The moments on plutonium are the spins alone, without the orbital moment, which opposes the spin and is usually as large or larger. The real moments on plutonium, and their order, may be quite different, or they may vanish.", "Plutonium has no stable isotope, so this crystal is radioactive.", "The formation energy isn't corrected for spin–orbit coupling.", "In our tests on NpO₂ and PuO₂, the gap in r²SCAN+U was 0.9 to 1.4 eV too narrow (against the measured gaps in McCleskey et al., J. Appl. Phys. 113, 013515, 2013).", "r²SCAN+U can choose the wrong magnetic order, or give one to a crystal that really has none."], "caution": "Some of these results are doubtful; see the notes after them.", "values": {"formation_energy_eV_per_atom": -1.697, "energy_above_hull_meV_per_atom": 115, "band_gap_eV": 1.25, "gap_is_direct": true, "least_direct_gap_eV": 1.25, "density_g_per_cm3": 3.12, "volume_Å3_per_atom": 38.42, "magnetic_order": "antiferromagnetic", "kind_of_order_is_decided_in_this_method": true, "net_moment_μB_per_formula_unit": 0.0, "band_gap_with_spin_orbit_eV": 1.17, "dimensions_of_bonding": 3, "is_polar": false, "nearest_neighbours_Å": {"Pu–Cl": 2.47, "Cs–Cl": 3.64}, "neighbours": {"Cs": "8 Cl (4 at 3.64 and 4 at 3.71 Å)", "Pu": "6 Cl (1 at 2.47, 4 at 2.50 and 1 at 2.68 Å) [PuCl₆ octahedron]", "Cl1": "2 Pu at 2.68 Å (180° apart)", "Cl2": "1 Pu at 2.47 Å", "Cl3": "1 Pu at 2.50 Å and 1 Cs at 3.64 Å", "Cl4": "1 Pu at 2.50 Å and 1 Cs at 3.71 Å"}, "lowest_mixture_of_other_formulas": [{"formula": "PuCl4", "space_group": "I4_1/a", "share_of_atoms": 0.536, "formation_energy_eV_per_atom": -2.027, "structure_is_by_analogy": true}, {"formula": "Cs2PuCl6", "space_group": "P-3m1", "share_of_atoms": 0.321, "formation_energy_eV_per_atom": -2.257, "structure_is_from": "the Materials Project"}, {"formula": "Cl2", "share_of_atoms": 0.143}], "energy_above_that_mixture_meV_per_atom": 115}, "structure": {"cell": {"a": 12.14, "b": 12.727, "c": 13.924}, "sites": [["Cs", "4a", 0, 0, 0.25], ["Pu", "8j", 0.1288, 0.3291, 0], ["Cl", "4d", 0.5, 0, 0], ["Cl", "8j", 0.243, 0.1682, 0], ["Cl", "16k", 0.007, 0.2512, 0.1257], ["Cl", "16k", 0.2448, 0.4105, 0.1286]], "relaxed_in": "r²SCAN+U (U = 1 eV on Pu)", "before_relaxation": {"source": "a calculated one from the Alexandria database", "space_group": "Ibam", "cell": {"a": 12.473, "b": 12.821, "c": 14.236}, "sites": [["Cs", "4a", 0, 0, 0.25], ["Pu", "8j", 0.1253, 0.3303, 0], ["Cl", "4d", 0.5, 0, 0], ["Cl", "8j", 0.2368, 0.1702, 0], ["Cl", "16k", 0.0075, 0.2519, 0.1238], ["Cl", "16k", 0.24, 0.4104, 0.1254]]}}, "notes_on_the_results": {"notes": ["Through its 6 Cl, Pu shares a corner with 1 Pu (Pu–Cl–Pu 180°). That count leaves out Cs.", "Occupations of the f shells' natural orbitals, out of 1 for each spin, with U = 1 eV on Pu: Pu, majority 0.99 × 3, 0.43 × 2, 0.32, 0.00 and minority 0.19 × 2, 0.15, 0.06 × 3, 0.00. These 5f orbitals are found without spin–orbit coupling, which would mix them, so the real states are combinations of them.", "The electrons with a U may settle in several states, and this is the lowest that a search found in this cell.", "The band gap is direct, at the zone-boundary point k = (0, 0, 1). Here k is in the reciprocal axes of the conventional cell."]}, "run_times": {"relaxation_and_ground_state": ["The learned potential PET-OMat, first guess at the structure, which DFT may not use (28 atoms): 10 s on 4 vCPUs (Intel Xeon).", "r²SCAN+U single point, with its SCF unconverged (28 atoms, 2×2×2 k-mesh, spin-polarised): 11 min on 4 vCPUs (Intel Xeon).", "r²SCAN+U single point, 16 runs (spin-polarised): from 28 s (28 atoms, 3×3×3 k-mesh, light settings) to 5.6 min (28 atoms, 2×2×2 k-mesh) on 16 vCPUs, summing to 40 min.", "r²SCAN+U single point, 3 runs (28 atoms, spin-polarised): from 1.7 min (8 k-points, light settings) to 3.3 min (2×2×2 k-mesh) on 4 vCPUs (Intel Xeon), summing to 6.7 min.", "r²SCAN+U search for the lowest filling of the orbitals, 2 runs (28 atoms, 4 k-points, spin-polarised, light settings): 94 s to 27 min each on 4 vCPUs (Intel Xeon).", "r²SCAN+U relaxation, 4 runs (28 atoms, spin-polarised): from 2.5 min (2×2×2 k-mesh, 9 steps) to 6.9 min (45 k-points, 2 steps) on 16 vCPUs, summing to 17 min.", "r²SCAN+U single point with band energies, 3 runs (28 atoms, spin-polarised): from 97 s (45 k-points, bands at 17 k-points) to 6.0 min (45 k-points, bands at 39 k-points) on 16 vCPUs, summing to 9.2 min.", "r²SCAN+U+SOC single point with band energies (28 atoms, 2×2×2 k-mesh, bands at 10 k-points): 15 min on 16 vCPUs (Intel Xeon).", "Together these used 25 vCPU-hours."]}}